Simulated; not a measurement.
{"material": "amorphous H₃₁B₂₇C₂₃N₁₉ at 2.721 g/cm³", "family": "covalent amorphous films", "design": {"base": "B", "second": "H", "second_percent": 31, "third": "C", "third_percent": 23, "fourth": "N", "fourth_percent": 19, "packing": 100}, "nominal_atomic_percent": {"B": 27.0, "C": 23.0, "H": 31.0, "N": 19.0}, "method": "One cell of this glass, which learned potentials quenched from the melt and DFT then relaxed. One cell's values scatter about the glass's. Springs hindered gas molecules from forming while it was hot, and where there is Si they also hinder any O from bonding to C or H. The density is an input. So fast a quench leaves far more dangling bonds than a real film has, and the composition may really crystallise or unmix. VASP then calculated the cells in r²SCAN+rVV10 at one k-point, without spin. A cell counts as relaxed if no force is over 0.15 eV/Å. A learned potential proposes how the ions follow a strain or a field, and directions in which it slides are pinned. That can leave one cell's modulus a fifth too high. The moduli are Voigt's averages, an upper bound. Neighbours are counted within 0.4 Å of the sum of their covalent radii but not across four-membered rings, and their means are over the atoms other than hydrogen. The mean bond length averages each kind of bond's median, and leaves out bonds to hydrogen. The formation energy is from the elements' crystals and molecules, whose runs had their own cutoff and k-meshes, with no correction. The electrons' responses are plain r²SCAN's. The spectrum is of independent electrons on a finer mesh, with the empty bands raised by HSE06's shift. The index is at 633 nm, from ε∞ in a finite field, with that spectrum's dispersion. A defect's absorption can pull a cell's index below √ε∞.", "check_against_measurements": {"summary": "Against measurements on deposited films, at their measured densities, this method's mean error, and its root-mean-square error in a change, were: Young's modulus 15% high and 31% (9 cases, and 4 with no value); index 31% high and 76% (10 cases, and 7 with no value); dielectric constant κ 4% low and 23% (13 cases, and 1 with no value). Over amorphous materials of all sorts, they were 1% high and 2% for 50 bond lengths, and 1% high and 13% for 53 coordination numbers. The index did no better than predicting no change. No formation energy or thermal conductivity was compared.", "properties": {"Young's modulus": {"bar": "missed, with an error in a change of 31%, against a bar of 22% and 143% for predicting no change", "least_change_taken_as_resolved": "37%"}, "dielectric constant κ": {"bar": "missed, with an error in a change of 23%, against a bar of 15% and 40% for predicting no change", "least_change_taken_as_resolved": "27%"}, "mean bond length": {"bar": "missed, with an error in a change of 2.7% among films, against a bar of 2% and 22% for predicting no change", "least_change_taken_as_resolved": "4%"}, "mean coordination number": {"bar": "missed, with an error in a change of 13% (15% among films), against a bar of 10% and 69% for predicting no change", "least_change_taken_as_resolved": "17%"}}, "failed": {"refractive index": "an error in a change of 76%, against a bar of 3.5% and 18% for predicting no change"}}, "atoms_in_the_cell": {"B": 35, "C": 30, "H": 40, "N": 25}, "density_g_per_cm3": 2.721, "youngs_modulus_gpa": 372.786, "mean_coordination": 3.856, "mean_bond_length_angstrom": 1.54, "formation_energy_ev_per_atom": -0.072, "pressure_gpa": 32.634, "static_dielectric_constant": 7.159, "refractive_index": 2.385, "bulk_modulus_gpa": 271.847, "shear_modulus_gpa": 146.599, "electronic_dielectric_constant": 5.215, "hse06_gap_between_levels_at_gamma_ev": 1.834, "failures": [], "structure_from_the_learned_potential": {"cubic_cell_side_angstrom": 8.833, "positions_angstrom": {"B": [[3.766, 2.974, 2.196], [0.336, 3.508, 8.432], [3.392, 0.23, 8.16], [0.481, 6.666, 4.617], [1.452, 2.343, 2.093], [7.675, 2.393, 1.42], [3.223, 6.947, 6.722], [0.971, 2.782, 4.483], [8.454, 6.22, 0.065], [6.867, 8.048, 2.445], [7.42, 7.545, 4.821], [4.57, 5.632, 8.658], [3.568, 6.806, 4.165], [8.627, 7.645, 7.01], [7.608, 3.711, 6.643], [8.465, 0.965, 3.458], [0.406, 4.537, 1.275], [6.29, 3.731, 2.808], [3.862, 4.881, 2.5], [6.549, 0.953, 4.244], [6.864, 4.577, 0.432], [1.159, 3.337, 6.597], [5.452, 1.306, 0.169], [3.142, 0.849, 0.773], [8.056, 0.354, 0.242], [1.858, 7.058, 8.498], [2.244, 1.756, 8.246], [8.807, 7.344, 1.598], [2.259, 7.668, 1.965], [7.232, 4.91, 4.787], [6.786, 6.024, 7.12], [3.877, 7.864, 0.86], [6.396, 1.427, 5.84], [7.509, 2.31, 4.805], [8.545, 1.393, 7.08]], "C": [[1.161, 4.104, 3.554], [2.222, 4.765, 4.387], [2.63, 1.18, 5.352], [6.941, 1.536, 0.341], [4.782, 3.787, 3.129], [5.041, 0.744, 2.254], [4.338, 6.026, 7.119], [3.971, 0.593, 5.515], [2.614, 6.924, 5.374], [2.707, 6.671, 0.924], [3.061, 3.636, 5.056], [5.496, 7.333, 2.828], [2.89, 4.098, 1.515], [3.144, 2.975, 7.807], [4.874, 0.494, 7.777], [0.56, 0.695, 1.131], [2.663, 3.703, 6.573], [5.593, 7.968, 7.821], [5.563, 6.94, 6.749], [6.696, 4.779, 6.185], [0.025, 1.632, 2.183], [1.506, 3.887, 2.061], [4.478, 3.778, 4.624], [3.493, 5.38, 0.997], [4.389, 8.24, 2.34], [4.985, 1.249, 6.43], [2.452, 2.383, 4.51], [1.598, 5.815, 5.257], [5.162, 6.815, 4.208], [5.906, 7.444, 5.35]], "H": [[2.167, 1.355, 6.307], [0.681, 3.432, 5.469], [6.646, 2.707, 2.168], [2.993, 1.167, 2.976], [2.745, 4.734, 6.848], [0.375, 4.824, 3.547], [5.092, 3.053, 5.15], [2.26, 5.958, 2.864], [2.08, 7.839, 5.255], [2.999, 3.701, 8.592], [1.323, 5.466, 6.219], [7.939, 6.102, 3.247], [1.282, 4.189, 0.003], [0.832, 7.16, 3.6], [5.534, 3.883, 7.77], [0.107, 5.203, 7.167], [7.65, 6.849, 6.801], [4.31, 5.202, 6.444], [0.248, 8.732, 5.306], [4.656, 2.251, 6.63], [4.371, 0.45, 4.542], [6.616, 8.176, 8.009], [4.92, 2.101, 3.723], [4.178, 2.741, 7.882], [4.786, 4.737, 4.978], [7.055, 2.135, 8.287], [4.963, 3.573, 0.424], [8.168, 3.66, 3.476], [5.708, 4.369, 6.169], [7.277, 5.557, 2.108], [2.82, 8.715, 3.719], [5.472, 5.776, 4.148], [1.843, 8.401, 6.969], [5.652, 5.337, 1.891], [5.255, 6.502, 2.207], [1.942, 0.465, 4.897], [5.921, 7.201, 0.764], [3.882, 8.426, 5.886], [5.632, 8.472, 5.335], [5.972, 0.432, 1.722]], "N": [[7.462, 8.687, 3.659], [3.179, 7.979, 3.129], [2.547, 7.977, 7.565], [8.114, 3.652, 0.681], [1.815, 1.5, 0.879], [6.555, 4.886, 1.887], [2.717, 2.127, 3.055], [5.102, 7.19, 0.167], [2.998, 5.59, 3.47], [0.57, 6.803, 8.006], [7.241, 5.742, 8.483], [7.846, 6.12, 4.253], [5.471, 1.323, 3.42], [4.376, 1.665, 1.272], [0.994, 8.282, 1.751], [8.312, 0.095, 7.575], [0.034, 4.196, 7.146], [8.784, 7.784, 5.533], [0.015, 1.672, 4.63], [0.068, 5.93, 1.434], [7.459, 2.292, 6.436], [0.845, 2.177, 7.565], [7.568, 8.007, 1.191], [7.285, 3.644, 3.995], [5.498, 4.242, 8.714]]}}, "structure_relaxed_by_dft": {"cubic_cell_side_angstrom": 8.833, "positions_angstrom": {"B": [[3.748, 2.956, 2.199], [0.348, 3.526, 8.445], [3.428, 0.152, 8.204], [0.465, 6.667, 4.628], [1.44, 2.338, 2.168], [7.703, 2.402, 1.438], [3.211, 6.949, 6.722], [0.957, 2.76, 4.579], [8.397, 6.23, 0.048], [6.847, 7.977, 2.452], [7.41, 7.53, 4.798], [4.556, 5.568, 8.621], [3.542, 6.843, 4.166], [8.649, 7.695, 7.014], [7.631, 3.74, 6.701], [8.328, 1.029, 3.558], [0.409, 4.522, 1.288], [6.301, 3.78, 2.774], [3.832, 4.89, 2.485], [6.6, 0.989, 3.944], [6.855, 4.56, 0.408], [1.162, 3.384, 6.584], [5.47, 1.282, 0.215], [3.108, 0.95, 0.678], [8.055, 0.376, 0.254], [1.824, 7.045, 8.502], [2.177, 1.858, 8.271], [0.014, 7.333, 1.59], [2.247, 7.625, 1.963], [7.245, 4.887, 4.763], [6.778, 6.009, 7.089], [3.881, 7.788, 0.831], [6.413, 1.683, 5.916], [7.449, 2.191, 4.515], [8.53, 1.452, 7.028]], "C": [[1.145, 4.1, 3.594], [2.226, 4.775, 4.393], [2.668, 1.191, 5.395], [6.935, 1.513, 0.43], [4.778, 3.779, 3.103], [4.968, 0.692, 2.152], [4.325, 6.013, 7.097], [4.015, 0.597, 5.534], [2.596, 6.955, 5.376], [2.685, 6.636, 0.912], [3.079, 3.646, 5.07], [5.453, 7.33, 2.826], [2.864, 4.085, 1.562], [3.156, 2.997, 7.809], [4.919, 0.451, 7.821], [0.548, 0.713, 1.187], [2.675, 3.737, 6.573], [5.622, 7.929, 7.861], [5.563, 6.942, 6.754], [6.728, 4.782, 6.152], [0.01, 1.637, 2.265], [1.476, 3.863, 2.108], [4.493, 3.756, 4.599], [3.501, 5.361, 0.987], [4.341, 8.215, 2.284], [5.046, 1.198, 6.462], [2.457, 2.388, 4.555], [1.596, 5.827, 5.267], [5.136, 6.878, 4.234], [5.921, 7.488, 5.371]], "H": [[2.222, 1.379, 6.355], [0.624, 3.537, 5.469], [6.609, 2.743, 2.134], [3.038, 1.17, 3.037], [2.753, 4.769, 6.846], [0.377, 4.84, 3.589], [5.101, 2.984, 5.077], [2.252, 5.958, 2.869], [2.04, 7.865, 5.282], [3.098, 3.733, 8.598], [1.341, 5.489, 6.236], [7.966, 6.039, 3.221], [1.32, 4.146, 0.051], [0.837, 7.138, 3.602], [5.529, 3.797, 7.773], [0.158, 5.258, 7.206], [7.673, 6.789, 6.764], [4.334, 5.224, 6.373], [0.247, 8.731, 5.272], [4.716, 2.221, 6.652], [4.412, 0.511, 4.546], [6.651, 8.109, 8.073], [5.049, 2.213, 3.403], [4.17, 2.674, 7.847], [4.845, 4.696, 4.961], [6.994, 2.075, 8.333], [4.968, 3.548, 0.449], [8.196, 3.676, 3.463], [5.763, 4.318, 6.135], [7.301, 5.588, 1.995], [2.79, 8.734, 3.691], [5.456, 5.833, 4.215], [1.833, 8.437, 6.987], [5.64, 5.377, 1.817], [5.19, 6.452, 2.286], [1.98, 0.461, 4.966], [5.906, 7.111, 0.787], [3.9, 8.419, 5.865], [5.726, 8.538, 5.393], [5.869, 0.368, 1.568]], "N": [[7.429, 8.602, 3.664], [3.145, 7.988, 3.114], [2.525, 7.979, 7.573], [8.116, 3.646, 0.677], [1.799, 1.533, 0.913], [6.545, 4.925, 1.852], [2.714, 2.115, 3.094], [5.096, 7.124, 0.17], [3.002, 5.609, 3.473], [0.536, 6.799, 7.995], [7.215, 5.716, 8.455], [7.831, 6.097, 4.221], [5.39, 1.261, 3.331], [4.329, 1.667, 1.248], [1.036, 8.274, 1.652], [8.337, 0.133, 7.573], [0.068, 4.249, 7.179], [8.773, 7.79, 5.523], [8.811, 1.662, 4.84], [0.066, 5.918, 1.409], [7.382, 2.373, 6.757], [0.856, 2.228, 7.57], [7.579, 7.973, 1.227], [7.293, 3.642, 3.949], [5.488, 4.196, 8.7]]}}, "run_times": ["melt and quenches on learned NEPs in LAMMPS, and an anneal on PET-MAD-S 1.6, 6 runs (127 to 130 atoms): 6,602 to 11,175 s each on 4 vCPUs (AMD EPYC).", "r²SCAN+rVV10 relaxation in VASP, 6 runs (127 to 130 atoms): 388 to 1,104 s each on 16 vCPUs (AMD EPYC, Intel Xeon).", "r²SCAN response to a field in VASP, 4 runs (127 to 130 atoms): 333 to 1,009 s each on 16 vCPUs (AMD EPYC, Intel Xeon).", "r²SCAN+rVV10 force constants in VASP, 3 runs (127 to 130 atoms): 394 to 804 s each on 16 vCPUs (AMD EPYC, Intel Xeon).", "r²SCAN+rVV10 elastic constants in VASP, 6 runs (127 to 130 atoms): 552 to 1,179 s each on 16 vCPUs (AMD EPYC, Intel Xeon).", "HSE06 levels in VASP, 4 runs (127 to 130 atoms): 56 to 89 s each on 16 vCPUs (AMD EPYC, Intel Xeon).", "r²SCAN optical spectrum in VASP, 4 runs (127 to 130 atoms): 222 to 337 s each on 16 vCPUs (AMD EPYC, Intel Xeon).", "r²SCAN+rVV10 force constants in VASP, with no result: 489 s on 16 vCPUs (Intel Xeon)."]}